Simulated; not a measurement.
{"formula": "MgCr2F12", "space_group": "P-1", "property": "infrared spectrum", "method": {"name": "r²SCAN+U+rVV10 (U = 1 eV on Cr), from the harmonic vibrations at Γ and the Born charges, with those charges from Berry phases, and with the electronic permittivity in HSE06", "program": "dft", "known_error": "In our tests of r²SCAN on 200 measured infrared and Raman lines of 41 crystals, half of the frequencies were within 1.6% and nine in ten within 7%, soft ones worst, but no intensity was compared with a measurement; none of those tests was on a magnet."}, "notes": ["In our tests HSE06's electronic permittivity was 5% below the measured one in MnO, and 7 to 25% below PBEsol+U's in four oxides.", "By symmetry, the optical modes are 21Ag, seen in Raman spectra alone; and 21Au, seen in infrared spectra alone.", "Only a few kinds of bond are examined in naming a mode's motion, so it may also stretch others.", "The lines are at their harmonic, transverse frequencies. Stability away from Γ wasn't calculated. Intensities are areas, averaged over directions and for a mole of the formula as it's written. A relative one has the largest as 100, and is null where symmetry forbids the line. Only the main shares of the kinetic energy are given.", "The remaining notes are on the crystal's structure and ground state.", "In our tests on five chlorides and bromides, the gap in r²SCAN with a U was up to 1.5 eV too narrow. We have tested no fluoride, whose gap may be several eV too narrow.", "r²SCAN+U+rVV10 can choose the wrong magnetic order, or give one to a crystal that really has none."], "caution": "Some of these results are doubtful; see the notes after them.", "structure": {"cell": {"a": 4.826, "b": 5.137, "c": 8.363, "alpha": 74.29, "beta": 89.72, "gamma": 63.17}, "sites": [["Mg", "1a", 0, 0, 0], ["Cr", "2i", 0.2661, 0.5094, 0.7357], ["F", "2i", 0.0092, 0.7369, 0.8632], ["F", "2i", 0.0072, 0.2719, 0.4403], ["F", "2i", 0.072, 0.2725, 0.8034], ["F", "2i", 0.4337, 0.7437, 0.7068], ["F", "2i", 0.4533, 0.7403, 0.0701], ["F", "2i", 0.5025, 0.2625, 0.6337]], "relaxed_in": "r²SCAN+U+rVV10 (U = 1 eV on Cr)", "starting_structure": "a calculated one from the Materials Project"}, "values": {"infrared_active_lines": 21, "strongest_line_cm-1": 603, "its_intensity_km_per_mol": 1079, "total_intensity_km_per_mol": 5655, "highest_polar_longitudinal_frequency_cm-1": 811, "lines": [{"frequency_cm-1": 85, "symmetry": "Ag", "relative_intensity": null, "raman_active": true, "kinetic_energy": "F 78%, Cr 22%", "motion": "shifts CrF₆ groups"}, {"frequency_cm-1": 93, "symmetry": "Ag", "relative_intensity": null, "raman_active": true, "kinetic_energy": "F 76%, Cr 24%", "motion": "shifts CrF₆ groups"}, {"frequency_cm-1": 95, "symmetry": "Au", "relative_intensity": 0, "raman_active": false, "kinetic_energy": "F 95%", "motion": "turns CrF₆ groups"}, {"frequency_cm-1": 103, "symmetry": "Ag", "relative_intensity": null, "raman_active": true, "kinetic_energy": "F 78%, Cr 22%", "motion": "shifts CrF₆ groups"}, {"frequency_cm-1": 106, "symmetry": "Au", "relative_intensity": 0, "raman_active": false, "kinetic_energy": "F 99%", "motion": "turns CrF₆ groups"}, {"frequency_cm-1": 111, "symmetry": "Au", "relative_intensity": 0, "raman_active": false, "kinetic_energy": "F 97%", "motion": "turns CrF₆ groups"}, {"frequency_cm-1": 126, "symmetry": "Ag", "relative_intensity": null, "raman_active": true, "kinetic_energy": "F 93%", "motion": "turns CrF₆ groups"}, {"frequency_cm-1": 130, "symmetry": "Ag", "relative_intensity": null, "raman_active": true, "kinetic_energy": "F 93%", "motion": "turns CrF₆ groups"}, {"frequency_cm-1": 170, "symmetry": "Ag", "relative_intensity": null, "raman_active": true, "kinetic_energy": "F 88%"}, {"frequency_cm-1": 176, "symmetry": "Au", "relative_intensity": 2, "raman_active": false, "kinetic_energy": "F 97%", "motion": "bends CrF₆ groups"}, {"frequency_cm-1": 185, "symmetry": "Au", "relative_intensity": 7, "raman_active": false, "kinetic_energy": "F 90%", "motion": "bends CrF₆ groups"}, {"frequency_cm-1": 204, "symmetry": "Ag", "relative_intensity": null, "raman_active": true, "kinetic_energy": "F 98%", "motion": "bends CrF₆ groups"}, {"frequency_cm-1": 208, "symmetry": "Au", "relative_intensity": 6, "raman_active": false, "kinetic_energy": "F 88%", "motion": "bends CrF₆ groups"}, {"frequency_cm-1": 209, "symmetry": "Ag", "relative_intensity": null, "raman_active": true, "kinetic_energy": "F 97%", "motion": "bends CrF₆ groups"}, {"frequency_cm-1": 232, "symmetry": "Ag", "relative_intensity": null, "raman_active": true, "kinetic_energy": "F 98%", "motion": "bends CrF₆ groups"}, {"frequency_cm-1": 258, "symmetry": "Au", "relative_intensity": 19, "raman_active": false, "kinetic_energy": "F 61%, Mg 31%", "motion": "bends CrF₆ groups"}, {"frequency_cm-1": 284, "symmetry": "Au", "relative_intensity": 28, "raman_active": false, "kinetic_energy": "F 69%, Mg 21%", "motion": "bends CrF₆ groups"}, {"frequency_cm-1": 304, "symmetry": "Au", "relative_intensity": 16, "raman_active": false, "kinetic_energy": "F 49%, Mg 33%, Cr 18%", "motion": "bends CrF₆ groups"}, {"frequency_cm-1": 310, "symmetry": "Au", "relative_intensity": 8, "raman_active": false, "kinetic_energy": "F 85%", "motion": "bends CrF₆ groups"}, {"frequency_cm-1": 316, "symmetry": "Ag", "relative_intensity": null, "raman_active": true, "kinetic_energy": "F 78%, Cr 22%", "motion": "bends CrF₆ groups"}, {"frequency_cm-1": 326, "symmetry": "Ag", "relative_intensity": null, "raman_active": true, "kinetic_energy": "F 80%, Cr 20%", "motion": "bends CrF₆ groups"}, {"frequency_cm-1": 331, "symmetry": "Au", "relative_intensity": 4, "raman_active": false, "kinetic_energy": "F 82%", "motion": "bends CrF₆ groups"}, {"frequency_cm-1": 336, "symmetry": "Ag", "relative_intensity": null, "raman_active": true, "kinetic_energy": "F 97%", "motion": "bends CrF₆ groups"}, {"frequency_cm-1": 340, "symmetry": "Ag", "relative_intensity": null, "raman_active": true, "kinetic_energy": "F 83%, Cr 17%", "motion": "bends CrF₆ groups"}, {"frequency_cm-1": 340, "symmetry": "Au", "relative_intensity": 6, "raman_active": false, "kinetic_energy": "F 83%, Cr 15%", "motion": "bends CrF₆ groups"}, {"frequency_cm-1": 356, "symmetry": "Ag", "relative_intensity": null, "raman_active": true, "kinetic_energy": "F 88%", "motion": "bends CrF₆ groups"}, {"frequency_cm-1": 376, "symmetry": "Ag", "relative_intensity": null, "raman_active": true, "kinetic_energy": "F 86%", "motion": "bends CrF₆ groups"}, {"frequency_cm-1": 384, "symmetry": "Au", "relative_intensity": 12, "raman_active": false, "kinetic_energy": "Mg 48%, F 44%", "motion": "stretches Mg–F"}, {"frequency_cm-1": 404, "symmetry": "Au", "relative_intensity": 8, "raman_active": false, "kinetic_energy": "Mg 47%, F 42%", "motion": "stretches Mg–F"}, {"frequency_cm-1": 414, "symmetry": "Au", "relative_intensity": 11, "raman_active": false, "kinetic_energy": "Mg 47%, F 39%", "motion": "stretches Mg–F"}, {"frequency_cm-1": 443, "symmetry": "Ag", "relative_intensity": null, "raman_active": true, "kinetic_energy": "F 99%", "motion": "stretches Cr–F antisymmetrically"}, {"frequency_cm-1": 480, "symmetry": "Au", "relative_intensity": 29, "raman_active": false, "kinetic_energy": "F 97%", "motion": "stretches Cr–F antisymmetrically"}, {"frequency_cm-1": 494, "symmetry": "Ag", "relative_intensity": null, "raman_active": true, "kinetic_energy": "F 94%", "motion": "stretches Cr–F antisymmetrically"}, {"frequency_cm-1": 521, "symmetry": "Au", "relative_intensity": 54, "raman_active": false, "kinetic_energy": "F 92%", "motion": "stretches Cr–F antisymmetrically"}, {"frequency_cm-1": 603, "symmetry": "Au", "relative_intensity": 100, "raman_active": false, "kinetic_energy": "F 80%, Cr 18%", "motion": "stretches Cr–F"}, {"frequency_cm-1": 652, "symmetry": "Ag", "relative_intensity": null, "raman_active": true, "kinetic_energy": "F 90%", "motion": "stretches Cr–F"}, {"frequency_cm-1": 703, "symmetry": "Ag", "relative_intensity": null, "raman_active": true, "kinetic_energy": "F 67%, Cr 33%", "motion": "stretches Cr–F antisymmetrically"}, {"frequency_cm-1": 709, "symmetry": "Au", "relative_intensity": 84, "raman_active": false, "kinetic_energy": "F 68%, Cr 31%", "motion": "stretches Cr–F antisymmetrically"}, {"frequency_cm-1": 717, "symmetry": "Au", "relative_intensity": 95, "raman_active": false, "kinetic_energy": "F 68%, Cr 32%", "motion": "stretches Cr–F antisymmetrically"}, {"frequency_cm-1": 720, "symmetry": "Ag", "relative_intensity": null, "raman_active": true, "kinetic_energy": "F 73%, Cr 27%", "motion": "stretches Cr–F antisymmetrically"}, {"frequency_cm-1": 734, "symmetry": "Au", "relative_intensity": 35, "raman_active": false, "kinetic_energy": "F 82%, Cr 17%", "motion": "stretches Cr–F"}, {"frequency_cm-1": 778, "symmetry": "Ag", "relative_intensity": null, "raman_active": true, "kinetic_energy": "F 65%, Cr 35%", "motion": "stretches Cr–F antisymmetrically"}]}, "ground_state": {"method": "r²SCAN+U+rVV10", "program": "dft", "energy_above_hull_meV_per_atom": 0, "magnetic_order": "ferromagnetic", "kind_of_order_is_decided_in_this_method": false}, "notes_on_the_results": {"notes": ["The second strongest line, at 717 cm⁻¹, is 95% as strong as the strongest, so a small error could make them change places.", "The Born charges, as means over directions and each element's atoms, are 2.58 for Mg, 4.47 for Cr and −0.96 for F. A line's dipole needn't follow from the mean Born charges, since their principal values run from −2.19 to −0.33 for F.", "The remaining notes are on the crystal's structure and ground state.", "The magnetic order is undecided, since the lowest states are too close to rank with confidence.", "The gap depends on the order: in r²SCAN+U+rVV10 and on the same k-points, another state, with opposed spins and no net moment, has a gap that is 0.06 eV wider."]}, "run_times": {"this_property": ["r²SCAN+U+rVV10 finite-difference Γ-point phonons with their ground state (15 atoms, 144 k-points, spin-polarised): 13 min on 16 vCPUs (AMD EPYC).", "r²SCAN+U+rVV10 single point with Berry-phase polarisation, 46 runs (15 atoms, 320 k-points, spin-polarised): 23 to 68 s each on 16 vCPUs, summing to 39 min.", "HSE06 single point (15 atoms, 60 k-points, spin-polarised): 9.0 min on 16 vCPUs (AMD EPYC).", "HSE06 DFPT permittivity and Born charges with their ground state (15 atoms, 60 k-points, further k-points of its own for the field's response, spin-polarised): 7.5 min on 32 vCPUs (AMD EPYC).", "Together these used 20 vCPU-hours."]}}